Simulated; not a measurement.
{"material": "amorphous Si₂₈Ge₁₉Se₄₀S₁₃", "nominal_atomic_percent": {"Ge": 19.0, "S": 13.0, "Se": 40.0, "Si": 28.0}, "how_its_cells_were_made": "A learned potential (a NEP) cooled 6 melts of about 100 atoms (starting temperature 1200 K) at 0.7 K/ps, under 0.3 GPa, and another, PET-MAD, annealed them. VASP, in r²SCAN+rVV10 without spin, then relaxed each glass's atoms and volume at 0 K. The melts were cooled under a load, which was chosen to bring six trial glasses near their measured densities. So fast a quench leaves more disorder than a real glass has, and the composition may really crystallise or unmix.", "cells": 6, "density": {"method": "The volume that VASP's r²SCAN+rVV10 gave after the learned potential's quench.", "known_error": "It was about 4% under the measured density in 32 chalcogenide glasses and films.", "g_per_cm3": 3.49}, "thermal_conductivity": {"method": "Calculated by the harmonic theory of Allen and Feldman, in r²SCAN+rVV10 without spin, by our plane-wave PAW DFT code. That relaxed each cell's atoms again at its volume, to 0.003 eV/Å, and found its force constants by perturbation theory, at 300 eV and Γ. They were interpolated to 4×4×4 wavevectors, with the long-ranged forces of the Born charges. A mode's diffusivity sums its couplings to the others by the heat flux, and we gave that sum's delta function a Gaussian's standard deviation of 0.56 to 0.58 meV, which is four spacings of the lower half of the modes. The modes have Bose–Einstein statistics, and the structure is frozen at every temperature. Anharmonicity, the long free paths of sound waves, any electrons' heat and a film's interfaces are left out.", "known_error": "It usually reads low, and it failed its check on changes. For about 35 chalcogenide glasses and films at room temperature, it gave a median of about 0.75 of the measured value, and 0.6 to 1.15 for eight in ten. Most bulk selenides read about 0.7, as did Ge₂Sb₂Te₅, the best-measured film, while one laboratory's films and two Te-rich glasses mostly read high. It followed the changes among bulk Ge–Ga–Se glasses, but among like tellurides it did worse than assuming none. Other temperatures are unchecked, and many such glasses soften or crystallise below 600 K.", "numerical_tests": "In tests on about ten chalcogenide cells, another k-point moved the value at 300 K by up to 4%, and the recommended 500 eV by about 1% at most. Leaving out the Born charges' forces lowered it by 2 to 6%. VASP's force constants, with our own sum, gave 7% more in one cell. Twice the atoms moved GeSe₂'s by −1 ± 3%.", "at_300_k_w_per_m_k": 0.183, "its_standard_error_over_the_cells": 0.005, "by_cell_at_300_k_w_per_m_k": {"1": 0.195, "2": 0.193, "3": 0.167, "4": 0.187, "5": 0.172, "6": 0.183}, "thermal_diffusivity_at_300_k_mm2_per_s": 0.136, "by_temperature_w_per_m_k": {"100 K": 0.153, "150 K": 0.168, "200 K": 0.176, "250 K": 0.18, "300 K": 0.183, "400 K": 0.186, "500 K": 0.187, "600 K": 0.188}}, "minimum_thermal_conductivity": {"method": "Cahill and Pohl's formula, for comparison, with the speeds of sound from Voigt's averages of VASP's r²SCAN+rVV10 elastic constants. For those a learned potential proposed how the ions follow a strain.", "known_error": "It reads high. For about 35 chalcogenides, the value at 300 K was a median 1.3 times the measured one, and 1.1 to 2.1 for eight in ten. Such cells' Young's moduli average about 14% under the measured ones, so the speeds are probably a little low.", "longitudinal_and_transverse_speeds_km_per_s": [3.06, 1.75], "at_300_k_w_per_m_k": 0.39, "at_high_temperature_w_per_m_k": 0.4}, "thermodynamics": {"method": "Our harmonic sums over the same r²SCAN+rVV10 modes of our DFT code, at constant volume.", "known_error": "They weren't checked against measurements. They leave out anharmonicity, expansion, the glass transition and the configurational entropy.", "heat_capacity_j_per_g_k": {"100 K": 0.237, "150 K": 0.302, "200 K": 0.343, "250 K": 0.368, "300 K": 0.385, "400 K": 0.405, "500 K": 0.415, "600 K": 0.42}, "vibrational_entropy_at_300_k_j_per_k_and_mole_of_atoms": 32.7, "zero_point_energy_mev_per_atom": 40.5}, "vibrations": {"method": "Our sums over the same harmonic r²SCAN+rVV10 modes and Allen–Feldman diffusivities of our DFT code, with the cells pooled. A participation ratio is 1 where all atoms share a mode's energy equally.", "known_error": "They weren't checked against measurements. In four cells of various glasses, VASP's wavenumbers agreed within about 5 cm⁻¹ (root mean square). So small a cell describes the lowest band poorly, and overstates a localised mode's participation ratio.", "columns": ["per cent of the modes", "their mean diffusivity in mm²/s", "per cent of the conductivity at 300 K", "their mean participation ratio at Γ", "per cent of the infrared intensity at Γ, by the Born charges of every cell"], "by_wavenumber_per_cm": {"0 to 50": [9.2, 0.392, 29.9, 0.32, 0.6], "50 to 100": [19.0, 0.221, 34.4, 0.37, 2.3], "100 to 150": [16.5, 0.142, 18.9, 0.38, 3.4], "150 to 200": [10.8, 0.081, 6.8, 0.26, 4.9], "200 to 250": [8.9, 0.051, 3.4, 0.18, 5.6], "250 to 300": [7.5, 0.023, 1.3, 0.12, 6.2], "300 to 350": [3.9, 0.013, 0.3, 0.07, 6.5], "350 to 400": [6.5, 0.037, 1.5, 0.08, 21.6], "400 to 450": [6.8, 0.038, 1.5, 0.09, 18.9], "450 to 500": [6.2, 0.044, 1.5, 0.09, 18.4], "500 to 550": [3.6, 0.016, 0.3, 0.06, 8.3], "550 to 600": [1.2, 0.009, 0.0, 0.05, 3.3]}}, "dielectric_response": {"method": "Perturbation theory in r²SCAN+rVV10 by our DFT code, on one shifted k-point, with the ions' part from the harmonic modes at Γ. One soft mode can dominate that part in a cell, so these are medians over every cell.", "known_error": "These weren't checked against measurements, and defect levels in a quenched cell's gap can inflate them. In 99 chalcogenide cells the electronic constant was a median 6% above that of a method in VASP, and the static one 9%. In cells 1 and 5, the program warned that the k-points may be too few for this response.", "electronic_dielectric_constant": 6.71, "static_dielectric_constant": 9.8, "mean_born_charges_e": {"Ge": 1.25, "S": -1.61, "Se": -1.4, "Si": 1.9}}, "run_times": ["r²SCAN+rVV10 relaxation, perturbation theory with a field and Allen–Feldman sums in our DFT code, 6 runs (100 atoms): 569 to 751 s each on 16 vCPUs (AMD EPYC)."]}